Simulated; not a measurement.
{"subject": "A step of wet etching: the Si–O bond of Si(OH)₃–OSi(OH)₃, attacked in water by water, with 4 further water molecules", "context": "The cluster is a free molecule that stands for one site of SiO₂, with no lattice to hold it. The etchant is met in rinses and every aqueous bath. Clusters and etchants are crossed systematically, so this needn't be a workable etch, and one step's rate isn't a film's etch rate.", "cluster_smiles": "O[Si](O)(O)[O:2][Si:1](O)(O)O", "etchant_smiles": "[OH2:3]", "numbered_atoms": "1 is the centre, 2 leaves it, and 3 or an atom like it attacks. Protons on N, O, S and halogens are free to move, so the names are of the starting forms.", "total_charge": 0, "method": {"search": "A learned potential (OrbMol-v2), with a correction for the solvent that we fitted to DFT, searched at random for the complexes, intermediates and saddles, with protons passing directly or by way of the other molecules. It kept only paths on which the named etchant breaks the named bond, though a water may bind the centre too, and which leave the cluster's other bonds whole. So an attack by another of the molecules, on another bond or on a capping group may be faster. Most of that search ran on a quicker network that we taught to copy the potential, which then refined the lowest. All structures are closed shells, so no path by way of radicals, or of the solid's own electrons and holes, was searched.", "structures_and_vibrations": "B3LYP-D4 in PySCF, in a C-PCM continuum of water with SMD's radii (but at least 2 Å for metals), then converged the lowest candidates, followed each saddle downhill to both its ends by relaxations in short steps, and gave the vibrations, by differences of its forces. Its basis is def2-SVP on H to F, and def2-TZVP on heavier atoms without the main groups' f functions, with diffuse functions on N, chalcogens and halogens. Every structure, vibration and energy here is from DFT or beyond. ", "energies": "Final energies are single points by PySCF, in the def2-TZVPD basis with density fitting, in SMD's continuum of water at 25 °C, with SMD18's radii for Br and I and at least 2 Å for each metal. Elements past Kr have def2's scalar-relativistic core potentials, and there is no other relativity, no spin–orbit coupling and no counterpoise correction. The second continuum is C-PCM, with 1.2 times the van der Waals radii (1.32 Å for H, and at least 2.4 Å for metals) and no surface tensions. The values in a vacuum are on the same structures. There most ions with two or more negative charges don't bind their last electrons, which only the basis holds in. CCSD(T) is a composite estimate of its basis limit in a vacuum, with ωB97M-V's solvation energy added: Hartree–Fock in quadruple zeta, MP2's correlation extrapolated from triple and quadruple zeta (both by PySCF), and Psi4's DLPNO-CCSD(T) less its local MP2 in triple zeta, with its normal cut-offs, but for a tight one on pairs and looser ones on triples. The bases are jun-cc-pV(n+d)Z for H, B to F and Al to Cl, cc-pwCVnZ for the d block, and aug-cc-pwCVnZ less its highest diffuse shell for the heavier p block, with core potentials from Cu on. The d block's outer cores and the heavier p block's d shells are correlated, and other cores are frozen. On 14 small reactions of ours, the local approximation was 0.014 eV (0.6% of their mean size) from canonical CCSD(T) on average, and at most 0.04 eV (3%), and bound every complex a little too weakly.", "charges_and_bond_orders": "Charges, Wiberg's bond orders (both in intrinsic atomic orbitals) and frontier levels are ωB97M-V's in SMD. Atoms are numbered by their lines in that point's own structure, and angles are in degrees.", "free_energies": "A free energy adds to each method's energy the zero-point and thermal terms of a rigid rotor and harmonic oscillator, with Grimme's free-rotor entropy for soft modes, at 1 mol/L. Each state is the lowest arrangement that was found for it, with no symmetry number or entropy of conformers, so values are for one bond. Changes of conformer and of hydrogen bonds, the moves of protons away from an intermediate's centre or within the reactants' and products' complexes, and a metal's uptake of water are all taken to be fast.", "barriers_and_rates": "The barrier is the largest rise in free energy along the path, from the separate reactants, their complex, or any intermediate that is reached before that rise's top. B3LYP-D4, with estimated thermal terms, judges which minima off the path are so reached. But where such a minimum seemed deep enough to raise the barrier, and its way in lay within about 30 kJ/mol of that top, ωB97M-V at 25 °C settles it for all methods. Every method's barrier is along the path that is lowest by ωB97M-V, which needn't be its own lowest. Rates are Eyring's, with no tunnelling or recrossing. The continuum is that of pure water at 25 °C at every temperature, which is a rough stand-in for a hot or concentrated bath, and its own entropy is counted in the energy. Bringing molecules together costs a gas's entropy here, so a barrier from the separate reactants probably grows too fast with temperature, by roughly 15 kJ/mol in 100 K, and these rates give no reliable activation energy."}, "known_errors": "These calculations missed their check against measurements, in every method. On 31 measured rates of molecules in water, ωB97M-V's barriers are 13 kJ/mol (17%) off on average, which is over a hundredfold in rate. It orders 49 of 53 clearly different pairs of molecules' rates rightly, but its differences are about as far off as the measured ones are large. Against 19 etch rates of Si, Ge and their compounds, each taken as one site's barrier, it's 27 kJ/mol (30%) off, and orders only 16 of 21 clear pairs rightly, so it doesn't predict selectivities. Its 22 activation energies are 30 kJ/mol (51%) too low on average. No molecule tested an oxidation, fluoride's attack on Si, or any bond of Si or Ge but Si–O, and nothing tested HfO₂, ZrO₂, a low-k film or any III–V compound but AlN. For Si–O bonds, ωB97M-V's barriers are 13 kJ/mol (19%) too high on average for four methylsiloxanes with H₃O⁺ and OH⁻, but 30 (30%) too low against six etch rates of silica. In our own tests, three new searches in place of the one, with an earlier and less thorough way of following them up, moved 102 barriers by 4 kJ/mol (6%) on average, 13 of them by over 10, and by at most 26. Converging and vibrating the structures again in a triple-zeta basis on every atom moved 21 smaller cases' barriers by 1.2 kJ/mol (1.4%) on average, and by at most 4. The forces leave out the grid's response. Adding it, on a finer grid, moved 34 structures' free energies by 0.3 kJ/mol on average (0.4% of a typical barrier), and by at most 3.", "separate_reactants": {"about": "The zero of every level is the cluster alone at 1 mol/L, and the etchant together with its waters at 11.1 mol/L, which is pure water's 55.3 shared among such clusters, each in the continuum.", "cluster": {"centre": "Si6", "centre's_charge": 1.98, "centre's_neighbours": [{"atoms": "Si6–O5", "group": "O(Si), which leaves", "length_ang": 1.624, "bond_order": 0.7, "charge": -1.03, "hydrogen_bonds_accepted": 0}, {"atoms": "Si6–O7", "group": "OH", "length_ang": 1.631, "bond_order": 0.75, "charge": -0.92, "hydrogen_bonds_accepted": 0, "angle_from_the_leaving_atom": 113}, {"atoms": "Si6–O8", "group": "OH", "length_ang": 1.633, "bond_order": 0.75, "charge": -0.92, "hydrogen_bonds_accepted": 0, "angle_from_the_leaving_atom": 106}, {"atoms": "Si6–O9", "group": "OH", "length_ang": 1.634, "bond_order": 0.76, "charge": -0.92, "hydrogen_bonds_accepted": 0, "angle_from_the_leaving_atom": 110}], "highest_filled_eV": -11.518, "lowest_empty_eV": 0.468}, "etchant_with_its_waters": {"molecules": "5 H₂O", "highest_filled_eV": -11.423, "imaginary_modes_counted_as_real_per_cm": ["6i"]}}, "mechanism": "associative: the centre takes a new group, and the bond breaks afterwards", "lowest_path_found": [{"point": "the reactants' complex", "molecules": "Si₂H₆O₇ + 5 H₂O", "free_energy_at_25_C_kJ_per_mol": {"ωB97M-V": 3.0, "PBE0-D3(BJ)": -5.5, "r²SCAN-D4": -8.5, "LC-ωPBE-D3(BJ)": 6.4, "ωB97M-V in C-PCM": 2.7}, "energy_without_thermal_terms_by_ωB97M-V_kJ_per_mol": -74.4, "centre": "Si6", "centre's_charge": 1.95, "centre's_neighbours": [{"atoms": "Si6–O5", "group": "O(Si), which leaves", "length_ang": 1.623, "bond_order": 0.71, "charge": -1.02, "hydrogen_bonds_accepted": 0}, {"atoms": "Si6–O7", "group": "OH", "length_ang": 1.624, "bond_order": 0.78, "charge": -0.94, "hydrogen_bonds_accepted": 0, "angle_from_the_leaving_atom": 113}, {"atoms": "Si6–O8", "group": "OH", "length_ang": 1.637, "bond_order": 0.75, "charge": -0.92, "hydrogen_bonds_accepted": 0, "angle_from_the_leaving_atom": 104}, {"atoms": "Si6–O9", "group": "OH", "length_ang": 1.641, "bond_order": 0.73, "charge": -0.91, "hydrogen_bonds_accepted": 1, "angle_from_the_leaving_atom": 110}]}, {"point": "saddle 1", "what": "Between the two ends of its descents, Si6–O13 forms, H27 moves from O13 to O14 and H30 moves from O14 to O12.", "unstable_mode_per_cm": "495i", "that_mode_mostly_changes": ["O12–H30", "O14–H30"], "free_energy_at_25_C_kJ_per_mol": {"ωB97M-V": 74.4, "PBE0-D3(BJ)": 67.1, "r²SCAN-D4": 55.8, "LC-ωPBE-D3(BJ)": 72.7, "ωB97M-V in C-PCM": 85.4}, "energy_without_thermal_terms_by_ωB97M-V_kJ_per_mol": -3.7, "note": "By ωB97M-V, with the thermal terms, it lies under a neighbouring minimum, and so is no barrier from that side.", "centre": "Si6", "centre's_charge": 1.87, "centre's_neighbours": [{"atoms": "Si6–O5", "group": "O(Si), which leaves", "length_ang": 1.741, "bond_order": 0.56, "charge": -1.04, "hydrogen_bonds_accepted": 0}, {"atoms": "Si6–O7", "group": "OH", "length_ang": 1.706, "bond_order": 0.64, "charge": -0.88, "hydrogen_bonds_accepted": 2, "angle_from_the_leaving_atom": 90}, {"atoms": "Si6–O8", "group": "OH", "length_ang": 1.703, "bond_order": 0.65, "charge": -0.87, "hydrogen_bonds_accepted": 1, "angle_from_the_leaving_atom": 89}, {"atoms": "Si6–O9", "group": "OH", "length_ang": 1.678, "bond_order": 0.7, "charge": -0.92, "hydrogen_bonds_accepted": 0, "angle_from_the_leaving_atom": 94}, {"atoms": "Si6–O13", "group": "OH", "length_ang": 1.808, "bond_order": 0.51, "charge": -0.87, "hydrogen_bonds_accepted": 1, "angle_from_the_leaving_atom": 176}], "other_changing_bonds": [{"atoms": "O12–H30", "length_ang": 1.267, "bond_order": 0.37}, {"atoms": "O13–H27", "length_ang": 1.491, "bond_order": 0.22}, {"atoms": "O14–H27", "length_ang": 1.046, "bond_order": 0.62}, {"atoms": "O14–H30", "length_ang": 1.162, "bond_order": 0.47}]}, {"point": "intermediate 1", "what": "an adduct", "molecules": "Si₂H₇O₈⁻ + H₃O⁺ + 3 H₂O", "free_energy_at_25_C_kJ_per_mol": {"ωB97M-V": 78.0, "PBE0-D3(BJ)": 73.4, "r²SCAN-D4": 63.9, "LC-ωPBE-D3(BJ)": 78.5, "ωB97M-V in C-PCM": 89.0}, "energy_without_thermal_terms_by_ωB97M-V_kJ_per_mol": -6.8, "centre": "Si6", "centre's_charge": 1.87, "centre's_neighbours": [{"atoms": "Si6–O5", "group": "O(Si), which leaves", "length_ang": 1.807, "bond_order": 0.48, "charge": -1.02, "hydrogen_bonds_accepted": 1}, {"atoms": "Si6–O7", "group": "OH", "length_ang": 1.752, "bond_order": 0.59, "charge": -0.96, "hydrogen_bonds_accepted": 0, "angle_from_the_leaving_atom": 179}, {"atoms": "Si6–O8", "group": "OH", "length_ang": 1.693, "bond_order": 0.66, "charge": -0.9, "hydrogen_bonds_accepted": 1, "angle_from_the_leaving_atom": 89}, {"atoms": "Si6–O9", "group": "OH", "length_ang": 1.687, "bond_order": 0.69, "charge": -0.93, "hydrogen_bonds_accepted": 0, "angle_from_the_leaving_atom": 90}, {"atoms": "Si6–O14", "group": "OH", "length_ang": 1.706, "bond_order": 0.64, "charge": -0.87, "hydrogen_bonds_accepted": 1, "angle_from_the_leaving_atom": 87}]}, {"point": "saddle 2", "what": "Between the two ends of its descents, Si6–O5 breaks and H24 moves from O11 to O5.", "unstable_mode_per_cm": "541i", "that_mode_mostly_changes": ["O11–H24", "O5–H24"], "free_energy_at_25_C_kJ_per_mol": {"ωB97M-V": 73.2, "PBE0-D3(BJ)": 69.8, "r²SCAN-D4": 60.0, "LC-ωPBE-D3(BJ)": 74.3, "ωB97M-V in C-PCM": 76.1}, "energy_without_thermal_terms_by_ωB97M-V_kJ_per_mol": 0.3, "note": "By ωB97M-V, with the thermal terms, it lies under a neighbouring minimum, and so is no barrier from that side.", "centre": "Si6", "centre's_charge": 1.88, "centre's_neighbours": [{"atoms": "Si6–O5", "group": "OH(Si), which leaves", "length_ang": 1.939, "bond_order": 0.37, "charge": -0.92, "hydrogen_bonds_accepted": 0}, {"atoms": "Si6–O7", "group": "OH", "length_ang": 1.717, "bond_order": 0.64, "charge": -0.95, "hydrogen_bonds_accepted": 0, "angle_from_the_leaving_atom": 176}, {"atoms": "Si6–O8", "group": "OH", "length_ang": 1.675, "bond_order": 0.69, "charge": -0.89, "hydrogen_bonds_accepted": 1, "angle_from_the_leaving_atom": 85}, {"atoms": "Si6–O9", "group": "OH", "length_ang": 1.681, "bond_order": 0.68, "charge": -0.89, "hydrogen_bonds_accepted": 1, "angle_from_the_leaving_atom": 87}, {"atoms": "Si6–O14", "group": "OH", "length_ang": 1.682, "bond_order": 0.67, "charge": -0.87, "hydrogen_bonds_accepted": 1, "angle_from_the_leaving_atom": 84}], "other_changing_bonds": [{"atoms": "O5–H24", "length_ang": 1.177, "bond_order": 0.44}, {"atoms": "O11–H24", "length_ang": 1.246, "bond_order": 0.39}]}, {"point": "the products' complex", "molecules": "2 SiH₄O₄ + 4 H₂O", "free_energy_at_25_C_kJ_per_mol": {"ωB97M-V": 20.3, "PBE0-D3(BJ)": 13.2, "r²SCAN-D4": 8.0, "LC-ωPBE-D3(BJ)": 24.3, "ωB97M-V in C-PCM": 24.6}, "energy_without_thermal_terms_by_ωB97M-V_kJ_per_mol": -56.1, "centre": "Si6", "centre's_charge": 1.94, "centre's_neighbours": [{"atoms": "Si6–O5", "group": "OH(Si), which leaves", "length_ang": 4.187, "bond_order": 0, "charge": -0.91, "hydrogen_bonds_accepted": 1}, {"atoms": "Si6–O7", "group": "OH", "length_ang": 1.638, "bond_order": 0.75, "charge": -0.92, "hydrogen_bonds_accepted": 0}, {"atoms": "Si6–O8", "group": "OH", "length_ang": 1.638, "bond_order": 0.73, "charge": -0.91, "hydrogen_bonds_accepted": 1}, {"atoms": "Si6–O9", "group": "OH", "length_ang": 1.638, "bond_order": 0.74, "charge": -0.91, "hydrogen_bonds_accepted": 1}, {"atoms": "Si6–O11", "group": "OH", "length_ang": 1.628, "bond_order": 0.78, "charge": -0.94, "hydrogen_bonds_accepted": 0}]}], "barrier": {"at_25_C_kJ_per_mol": {"ωB97M-V": 78.0, "PBE0-D3(BJ)": 78.9, "r²SCAN-D4": 72.4, "LC-ωPBE-D3(BJ)": 78.5, "ωB97M-V in C-PCM": 89.0}, "range_over_the_methods_kJ_per_mol": 16.6, "that_range_as_percent_of_ωB97M-V's_barrier": 21, "by_ωB97M-V_it_runs": "from the separate reactants to intermediate 1", "its_parts_by_ωB97M-V_kJ_per_mol": {"energy_in_a_vacuum": -9.4, "the_continuum": 2.7, "zero_point_energy": 22.2, "thermal_enthalpy": -9.5, "minus_T_times_entropy": 72.1}, "the_same_rise_by_the_structures'_B3LYP-D4_kJ_per_mol": 75.8}, "rates": [{"celsius": 25, "barrier_by_ωB97M-V_kJ_per_mol": 78.0, "log10_of_the_rate_per_second_in_pure_water": {"ωB97M-V": -0.9, "PBE0-D3(BJ)": -1.0, "r²SCAN-D4": 0.1, "LC-ωPBE-D3(BJ)": -1.0, "ωB97M-V in C-PCM": -2.8}}, {"celsius": 80, "barrier_by_ωB97M-V_kJ_per_mol": 91.2, "log10_of_the_rate_per_second_in_pure_water": {"ωB97M-V": -0.6, "PBE0-D3(BJ)": 0.1, "r²SCAN-D4": 1.5, "LC-ωPBE-D3(BJ)": -0.7, "ωB97M-V in C-PCM": -2.2}}, {"celsius": 160, "barrier_by_ωB97M-V_kJ_per_mol": 110.4, "log10_of_the_rate_per_second_in_pure_water": {"ωB97M-V": -0.4, "PBE0-D3(BJ)": 0.2, "r²SCAN-D4": 1.3, "LC-ωPBE-D3(BJ)": -0.4, "ωB97M-V in C-PCM": -1.7}}], "another_path": {"mechanism": "associative: the centre takes a new group, and the bond breaks afterwards", "points": ["the reactants' complex", {"point": "saddle 3", "what": "Between the two ends of its descents, Si6–O13 forms.", "unstable_mode_per_cm": "127i", "that_mode_mostly_changes": ["Si6–O13"], "free_energy_at_25_C_kJ_per_mol": {"ωB97M-V": 49.8, "PBE0-D3(BJ)": 51.5, "r²SCAN-D4": 43.8, "LC-ωPBE-D3(BJ)": 56.5, "ωB97M-V in C-PCM": 53.0}, "energy_without_thermal_terms_by_ωB97M-V_kJ_per_mol": -34.5, "note": "By ωB97M-V, with the thermal terms, it lies under a neighbouring minimum, and so is no barrier from that side.", "centre": "Si6", "centre's_charge": 1.91, "centre's_neighbours": [{"atoms": "Si6–O5", "group": "O(Si), which leaves", "length_ang": 1.626, "bond_order": 0.71, "charge": -1.02, "hydrogen_bonds_accepted": 0}, {"atoms": "Si6–O7", "group": "OH", "length_ang": 1.648, "bond_order": 0.75, "charge": -0.9, "hydrogen_bonds_accepted": 0, "angle_from_the_leaving_atom": 118}, {"atoms": "Si6–O8", "group": "OH", "length_ang": 1.713, "bond_order": 0.62, "charge": -0.87, "hydrogen_bonds_accepted": 2, "angle_from_the_leaving_atom": 97}, {"atoms": "Si6–O9", "group": "OH", "length_ang": 1.66, "bond_order": 0.71, "charge": -0.88, "hydrogen_bonds_accepted": 1, "angle_from_the_leaving_atom": 116}, {"atoms": "Si6–O13", "group": "OH₂", "length_ang": 2.229, "bond_order": 0.23, "charge": -0.72, "hydrogen_bonds_accepted": 0, "angle_from_the_leaving_atom": 84}]}, {"point": "intermediate 2", "what": "an adduct", "molecules": "Si₂H₈O₈ + 4 H₂O", "free_energy_at_25_C_kJ_per_mol": {"ωB97M-V": 50.6, "PBE0-D3(BJ)": 51.3, "r²SCAN-D4": 43.3, "LC-ωPBE-D3(BJ)": 55.8, "ωB97M-V in C-PCM": 54.7}, "energy_without_thermal_terms_by_ωB97M-V_kJ_per_mol": -37.0, "centre": "Si6", "centre's_charge": 1.89, "centre's_neighbours": [{"atoms": "Si6–O5", "group": "O(Si), which leaves", "length_ang": 1.636, "bond_order": 0.69, "charge": -1.02, "hydrogen_bonds_accepted": 0}, {"atoms": "Si6–O7", "group": "OH", "length_ang": 1.657, "bond_order": 0.74, "charge": -0.91, "hydrogen_bonds_accepted": 0, "angle_from_the_leaving_atom": 119}, {"atoms": "Si6–O8", "group": "OH", "length_ang": 1.736, "bond_order": 0.59, "charge": -0.87, "hydrogen_bonds_accepted": 2, "angle_from_the_leaving_atom": 94}, {"atoms": "Si6–O9", "group": "OH", "length_ang": 1.668, "bond_order": 0.7, "charge": -0.89, "hydrogen_bonds_accepted": 1, "angle_from_the_leaving_atom": 117}, {"atoms": "Si6–O13", "group": "OH₂", "length_ang": 2.046, "bond_order": 0.31, "charge": -0.7, "hydrogen_bonds_accepted": 0, "angle_from_the_leaving_atom": 87}]}, {"point": "saddle 4", "what": "Between the two ends of its descents, H24 moves from O11 to O12 and H29 moves from O8 to O11.", "unstable_mode_per_cm": "547i", "that_mode_mostly_changes": ["O11–H24", "O12–H24"], "free_energy_at_25_C_kJ_per_mol": {"ωB97M-V": 83.1, "PBE0-D3(BJ)": 73.0, "r²SCAN-D4": 63.9, "LC-ωPBE-D3(BJ)": 81.0, "ωB97M-V in C-PCM": 88.5}, "energy_without_thermal_terms_by_ωB97M-V_kJ_per_mol": 7.2, "centre": "Si6", "centre's_charge": 1.87, "centre's_neighbours": [{"atoms": "Si6–O5", "group": "O(Si), which leaves", "length_ang": 1.683, "bond_order": 0.63, "charge": -1.02, "hydrogen_bonds_accepted": 0}, {"atoms": "Si6–O7", "group": "OH", "length_ang": 1.687, "bond_order": 0.7, "charge": -0.92, "hydrogen_bonds_accepted": 0, "angle_from_the_leaving_atom": 122}, {"atoms": "Si6–O8", "group": "OH", "length_ang": 1.78, "bond_order": 0.54, "charge": -0.89, "hydrogen_bonds_accepted": 1, "angle_from_the_leaving_atom": 88}, {"atoms": "Si6–O9", "group": "OH", "length_ang": 1.709, "bond_order": 0.64, "charge": -0.88, "hydrogen_bonds_accepted": 1, "angle_from_the_leaving_atom": 116}, {"atoms": "Si6–O14", "group": "OH", "length_ang": 1.787, "bond_order": 0.54, "charge": -0.91, "hydrogen_bonds_accepted": 1, "angle_from_the_leaving_atom": 92}], "other_changing_bonds": [{"atoms": "O8–H29", "length_ang": 1.602, "bond_order": 0.16}, {"atoms": "O11–H24", "length_ang": 1.255, "bond_order": 0.38}, {"atoms": "O12–H24", "length_ang": 1.171, "bond_order": 0.46}]}, "intermediate 1", "saddle 2", "the products' complex"], "barrier_at_25_C_kJ_per_mol": {"ωB97M-V": 83.1, "PBE0-D3(BJ)": 78.9, "r²SCAN-D4": 72.4, "LC-ωPBE-D3(BJ)": 81.0, "ωB97M-V in C-PCM": 89.0}}, "net_reaction": {"about": "That bond's reaction with the neutral reagent, between separate molecules in the continuum with no explicit water, each at 1 mol/L but for water, which is pure. Against eight measured equilibria, ωB97M-V's net reactions are 28 kJ/mol (109%) too favourable for the four in which HF replaces a borate's OH, and 6 (47%) off on average for the rest.", "smiles": "O + O[Si](O)(O)O[Si](O)(O)O >> O[Si](O)(O)O + O[Si](O)(O)O", "free_energy_at_25_C_kJ_per_mol": {"ωB97M-V": 0.0, "PBE0-D3(BJ)": 0.2, "r²SCAN-D4": -0.7, "LC-ωPBE-D3(BJ)": 1.8, "CCSD(T)": 1.7, "ωB97M-V in C-PCM": 1.0}, "energy_without_thermal_terms_by_ωB97M-V_kJ_per_mol": 18.4}, "other_saddles_or_held_points": {"about": "These are the structures' own B3LYP-D4 energies, with no thermal terms, above the reactants' complex. None is on the paths above.", "list": [{"between": ["the products' complex", "an adduct"], "is_a_saddle": true, "energy_kJ_per_mol": 87.4, "changing_bonds_ang": ["O–Si 2.24"]}, {"between": ["intermediate 1", "an adduct"], "is_a_saddle": true, "energy_kJ_per_mol": 94.3, "changing_bonds_ang": ["O–H 1.22", "O–H 1.21"]}, {"between": ["intermediate 2", "an adduct"], "is_a_saddle": true, "energy_kJ_per_mol": 106.5, "changing_bonds_ang": ["O–H 1.52", "O–H 1.23", "O–H 1.19", "O–H 1.03"]}]}, "starts_in_the_search": 9909, "series": ["Si–OSi(OH)₃, with OH or F on the centre, in which what changes is the number of F groups on the centre", "Si(OH)–OSi(OH)₃, with OH or OSi(OH)₃ on the centre, in which what changes is the number of OSi(OH)₃ groups on the centre", "Si(OH)₃ bound to another Si through O, in which what changes is the group that leaves", "Si(OH)₃ bound to a glass's dopant through O, in which what changes is the group that leaves", "Si–OSi(OH)₃, with OH or CH₃ on the centre, in which what changes is the number of CH₃ groups on the centre", "M(OH)₃–OM(OH)₃, in which what changes is the element M", "M(OH)₃–OSi(OH)₃, in which what changes is the element M", "Si(OH)₃–OSi(OH)₃ with each etchant"], "structures_ang": {"the separate cluster": ["O -1.557 0.473 2.389", "Si -0.546 -0.387 1.442", "O -1.241 -1.705 0.764", "O 0.661 -0.760 2.476", "O -0.027 0.503 0.187", "Si 0.542 0.548 -1.333", "O -0.601 0.223 -2.450", "O 1.672 -0.627 -1.416", "O 1.112 2.045 -1.658", "H -2.380 0.815 2.008", "H -1.608 -2.391 1.341", "H 1.400 -1.299 2.157", "H -1.300 0.872 -2.620", "H 2.145 -0.771 -2.250", "H 1.728 2.463 -1.038"], "the reactants' complex": ["O 2.127 3.153 0.031", "Si 1.422 1.723 0.385", "O 1.643 1.377 1.957", "O 2.047 0.565 -0.593", "O -0.153 1.949 0.046", "Si -1.606 1.441 -0.469", "O -2.556 0.924 0.742", "O -2.289 2.771 -1.134", "O -1.422 0.215 -1.544", "O -0.973 -2.288 -0.516", "O 0.922 -1.082 2.677", "O 1.653 -1.980 0.134", "O 0.772 0.362 -3.048", "O -1.755 -1.371 1.929", "H 3.081 3.248 0.172", "H 1.358 0.476 2.287", "H 1.954 -0.393 -0.331", "H -2.313 0.090 1.225", "H -3.185 2.705 -1.494", "H -0.668 0.292 -2.197", "H -1.201 -1.447 -0.983", "H -1.358 -3.006 -1.041", "H 1.292 -1.544 1.894", "H -0.050 -1.171 2.554", "H 0.745 -2.218 -0.182", "H 2.248 -2.673 -0.189", "H 1.369 0.483 -2.274", "H 0.869 1.171 -3.574", "H -1.566 -1.888 1.108", "H -2.407 -1.885 2.430"], "saddle 1": ["O 0.964 4.117 -0.445", "Si 0.952 2.474 -0.523", "O 1.842 1.995 0.767", "O 1.714 2.071 -1.933", "O -0.534 1.862 -0.488", "Si -1.328 0.343 -0.795", "O 0.101 -0.273 -1.493", "O -1.641 0.203 0.873", "O -2.517 1.036 -1.754", "O 0.508 0.253 2.423", "O 2.460 -1.239 -0.438", "O 0.942 -2.261 1.500", "O -2.053 -1.287 -1.088", "O -1.013 -3.109 0.335", "H 0.606 4.604 -1.202", "H 1.411 1.389 1.417", "H 1.443 1.185 -2.236", "H -0.046 -1.116 -1.947", "H -2.127 -0.600 1.111", "H -2.424 1.997 -1.819", "H -0.367 0.317 1.948", "H 0.343 0.518 3.341", "H 1.677 -0.779 -0.822", "H 3.010 -0.530 -0.071", "H 1.591 -1.973 0.794", "H 0.749 -1.416 1.986", "H -1.476 -2.378 -0.252", "H -3.021 -1.310 -1.078", "H -1.669 -3.416 0.983", "H -0.098 -2.679 0.907"], "intermediate 1": ["O 2.198 1.612 1.697", "Si 0.821 0.788 1.343", "O -0.409 1.538 2.157", "O 0.894 -0.712 1.992", "O 0.528 0.762 -0.243", "Si 1.542 0.382 -1.690", "O 2.555 0.008 -3.070", "O 2.907 0.413 -0.690", "O 0.941 1.757 -2.461", "O -2.560 -0.011 2.851", "O -2.098 0.885 -0.869", "O -2.671 -1.144 0.555", "O -0.415 -2.341 0.222", "O 0.660 -1.072 -1.828", "H 2.866 1.427 1.004", "H -0.616 2.461 1.948", "H 0.455 -1.423 1.468", "H 2.137 0.189 -3.922", "H 3.732 0.270 -1.176", "H 0.317 2.257 -1.917", "H -1.783 0.584 2.709", "H -2.191 0.736 -1.822", "H -2.523 -0.331 -0.070", "H -1.118 0.879 -0.691", "H -1.827 -1.708 0.444", "H -2.310 -0.596 3.583", "H -0.347 -3.303 0.125", "H -0.008 -1.929 -0.599", "H 0.974 -1.623 -2.559", "H -2.653 -0.757 1.509"], "saddle 2": ["O 2.018 1.699 2.237", "Si 0.721 0.723 2.035", "O -0.536 1.361 2.869", "O 1.004 -0.757 2.649", "O 0.315 0.622 0.440", "Si 1.394 0.230 -1.123", "O 2.273 -0.193 -2.536", "O 2.703 0.416 -0.095", "O 0.711 1.601 -1.815", "O -0.269 -2.531 1.060", "O -2.055 0.675 -0.058", "O -2.866 -1.687 0.841", "O -1.869 0.891 -2.744", "O 0.553 -1.227 -1.137", "H 2.681 1.527 1.538", "H -0.796 2.277 2.686", "H 0.567 -1.510 2.173", "H 2.732 0.541 -2.967", "H 3.556 0.232 -0.515", "H 0.304 2.210 -1.181", "H 0.056 -2.136 0.207", "H -2.142 0.723 -1.049", "H -2.435 -0.203 0.243", "H -0.837 0.645 0.198", "H -1.978 -2.092 1.000", "H -0.025 -3.469 1.037", "H -2.346 1.623 -3.163", "H -0.943 1.205 -2.651", "H 0.786 -1.783 -1.895", "H -3.276 -1.613 1.716"], "the products' complex": ["O -2.389 -2.250 -2.113", "Si -1.579 -1.324 -1.037", "O -2.528 -1.105 0.270", "O -1.202 0.119 -1.727", "O -0.215 -2.156 -0.675", "Si 1.645 1.480 0.248", "O 2.667 2.747 0.061", "O 1.339 0.918 -1.260", "O 0.232 1.931 0.944", "O -1.221 0.076 2.340", "O 2.373 0.374 1.195", "O 0.734 -1.720 1.805", "O 2.134 -1.483 -2.020", "O -1.893 2.537 -0.539", "H -3.095 -1.850 -2.642", "H -2.145 -0.634 1.053", "H -0.265 0.431 -1.643", "H 2.916 3.263 0.842", "H 1.785 0.073 -1.559", "H -0.518 2.271 0.377", "H -1.638 0.400 3.153", "H -0.714 0.833 1.958", "H 1.857 -0.428 1.458", "H 0.137 -2.091 0.253", "H 0.965 -2.432 2.422", "H 0.006 -1.202 2.227", "H 1.347 -1.883 -1.585", "H 2.900 -1.859 -1.560", "H -1.801 3.255 -1.183", "H -1.837 1.708 -1.065"], "saddle 3": ["O 0.736 -2.868 -0.238", "Si 1.098 -1.366 0.276", "O 2.721 -1.225 0.267", "O 0.454 -1.173 1.777", "O 0.459 -0.246 -0.720", "Si -0.437 1.089 -0.957", "O -0.391 1.784 -2.451", "O 0.558 2.164 -0.069", "O -1.844 1.199 -0.083", "O 0.745 1.376 2.608", "O -2.381 -1.165 1.453", "O -1.951 -2.660 -0.766", "O -1.749 -0.285 -2.123", "O 3.253 1.436 0.089", "H -0.216 -3.000 -0.461", "H 3.045 -0.289 0.196", "H 0.576 -0.274 2.188", "H 0.232 2.522 -2.536", "H 0.360 3.111 -0.125", "H -1.798 1.833 0.649", "H 0.723 1.792 1.715", "H 1.631 1.566 2.953", "H -1.453 -1.244 1.759", "H -2.371 -0.325 0.948", "H -2.596 -3.345 -1.001", "H -2.266 -2.250 0.082", "H -1.853 -1.176 -1.702", "H -1.349 -0.459 -2.988", "H 2.340 1.790 -0.025", "H 3.725 1.689 -0.719"], "intermediate 2": ["O 0.759 -2.891 -0.202", "Si 1.110 -1.379 0.296", "O 2.734 -1.234 0.300", "O 0.456 -1.178 1.792", "O 0.477 -0.277 -0.716", "Si -0.472 1.027 -0.991", "O -0.380 1.777 -2.466", "O 0.538 2.120 -0.096", "O -1.845 1.179 -0.055", "O 0.706 1.390 2.574", "O -2.381 -1.186 1.476", "O -1.933 -2.588 -0.792", "O -1.684 -0.230 -2.058", "O 3.223 1.433 0.057", "H -0.186 -3.016 -0.452", "H 3.050 -0.297 0.208", "H 0.564 -0.271 2.189", "H 0.237 2.522 -2.503", "H 0.331 3.064 -0.162", "H -1.738 1.798 0.683", "H 0.688 1.777 1.666", "H 1.586 1.599 2.921", "H -1.450 -1.264 1.777", "H -2.376 -0.337 0.985", "H -2.595 -3.233 -1.083", "H -2.254 -2.218 0.073", "H -1.809 -1.134 -1.650", "H -1.338 -0.387 -2.951", "H 2.299 1.762 -0.060", "H 3.683 1.673 -0.762"], "saddle 4": ["O 2.889 1.114 -0.246", "Si 1.894 0.004 -0.910", "O 0.915 0.645 -2.084", "O 2.744 -1.154 -1.696", "O 0.897 -0.572 0.216", "Si 0.536 -0.451 1.855", "O 1.319 -1.400 3.009", "O -0.722 -1.683 1.594", "O -0.677 0.676 2.278", "O -1.128 2.445 -1.412", "O -2.419 -1.202 -0.323", "O -2.494 1.106 0.401", "O -1.242 -1.060 -2.736", "O 1.784 0.802 2.103", "H 2.648 1.188 0.725", "H 1.326 0.957 -2.906", "H 3.513 -1.544 -1.253", "H 0.908 -2.266 3.142", "H -1.278 -1.841 2.371", "H -0.289 1.519 2.558", "H -0.409 1.836 -1.693", "H -1.633 2.633 -2.218", "H -1.969 -1.223 -1.213", "H -2.525 0.008 -0.006", "H -2.014 1.650 -0.299", "H -1.846 1.025 1.167", "H -0.869 -1.889 -3.072", "H -0.470 -0.474 -2.587", "H -1.732 -1.492 0.365", "H 2.344 0.640 2.874"]}, "run_times": ["search by a learned potential (OrbMol-v2) plus a model of solvation (30 atoms): 830 s on 32 vCPUs (AMD EPYC).", "convergence of saddles, with the descents to their ends, by B3LYP-D4 in C-PCM water, in PySCF, 7 runs (30 atoms): 499 to 765 s each on 16 vCPUs (AMD EPYC, Intel Xeon).", "relaxation of the lowest candidates by B3LYP-D4 in C-PCM water, in PySCF, 6 runs (30 atoms): 53 to 657 s each on 16 vCPUs (AMD EPYC).", "vibrations by B3LYP-D4 in C-PCM water, in PySCF, 8 runs (30 atoms): 551 to 1,070 s each on 32 vCPUs (AMD EPYC).", "def2-TZVPD single points in PySCF, in four functionals in SMD water, and in ωB97M-V also in C-PCM and a vacuum, 10 runs (30 atoms): 671 to 1,100 s each on 8 vCPUs (AMD EPYC, Intel Xeon).", "search by a learned potential (OrbMol-v2) plus a model of solvation, 2 runs (15 atoms): 152 to 538 s each on 16 vCPUs (AMD EPYC).", "relaxation of the lowest candidates by B3LYP-D4 in C-PCM water, in PySCF (15 atoms): 308 s on 8 vCPUs (Intel Xeon).", "vibrations by B3LYP-D4 in C-PCM water, in PySCF (15 atoms): 172 s on 16 vCPUs (AMD EPYC).", "relaxation of the lowest candidates by B3LYP-D4 in C-PCM water, in PySCF, 3 runs (3 to 15 atoms): 17 to 165 s each on 4 vCPUs (AMD EPYC).", "vibrations by B3LYP-D4 in C-PCM water, in PySCF, 3 runs (3 to 15 atoms): 7 to 242 s each on 4 vCPUs (AMD EPYC).", "search by a learned potential (OrbMol-v2) plus a model of solvation, 2 runs (3 to 9 atoms): 10 to 208 s each on 4 vCPUs (AMD EPYC).", "def2-TZVPD single points in PySCF, in four functionals in SMD water, and in ωB97M-V also in C-PCM and a vacuum, 4 runs (3 to 15 atoms): 18 to 320 s each on 4 vCPUs (AMD EPYC, Intel Xeon)."]}